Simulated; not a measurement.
{"formula": "Ba(OH)Cl·2H2O", "space_group": "P4/nmm", "property": "Bader charges", "method": {"name": "r²SCAN+rVV10, with Bader's analysis of the density", "program": "our DFT code", "known_error": "In our tests on over 100 crystals, our DFT code's and VASP's mean charges of an element differed by 0.01 e in the median, and by about 0.3 e at most, in perchlorates, where our DFT code's match a calculation with all the electrons."}, "notes": ["Sites are numbered by element in the order of the structure's list, and are given only where an element's atoms differ by 0.05 e or more.", "A Bader charge is not an oxidation state: in a salt it's usually smaller, and in an alloy it also counts how the atoms share the space.", "Our own script averages the atoms' charges, and gives any maximum of the density on a bond between two like atoms of a non-metal or metalloid to those atoms.", "The remaining notes are on the crystal's structure and ground state.", "The gap in r²SCAN+rVV10 is typically 20 to 30% too narrow, by our tests."], "structure": {"origin_choice": 2, "cell": {"a": 4.484, "c": 11.306}, "sites": [["Ba", "2c", 0.25, 0.25, 0.1828], ["O", "2c", 0.25, 0.25, 0.5616], ["O", "4f", 0.75, 0.25, 0.3252], ["H", "2c", 0.25, 0.25, 0.4767], ["H", "8i", 0.25, 0.5691, 0.6218], ["Cl", "2c", 0.25, 0.25, 0.9022]], "relaxed_in": "r²SCAN+rVV10", "starting_structure": "a calculated one from the Materials Project"}, "values": {"mean_charges_e": {"Ba": 1.64, "O": -1.31, "H": 0.62, "Cl": -0.81}, "charges_of_unlike_sites_e": {"O1": -1.26, "O2": -1.34, "H1": 0.55, "H2": 0.64}, "mean_basin_volumes_Å3": {"Ba": 25.0, "O": 15.9, "H": 1.7, "Cl": 32.4}}, "ground_state": {"method": "r²SCAN+rVV10", "program": "our DFT code", "energy_above_hull_meV_per_atom": 0, "magnetic_order": "none"}, "run_times": {"this_property": ["Our DFT code, r²SCAN+rVV10 single point with Bader charges (20 atoms, 196 k-points): 13 s on 4 vCPUs (AMD EPYC)."]}}